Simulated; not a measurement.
{"step": "AlFI2* → AlFI* + I*", "face": "D0₂₃-ZrAl₃(110)", "about": "Part of a network of reactions for the thermal atomic layer deposition of ZrAl3 on itself. The slab was cut from the crystal at rev-vdW-DF2's lattice (a = 4.007, c = 17.296 Å), and is 8.6 Å thick, with its lowest 57% of atoms held and Al outermost. In rev-vdW-DF2 it had the lowest surface energy of 26 endings of 5 low-index faces that aren't polar, each in its smallest cell, at chemical potentials midway between those of the film's equilibria with its two neighbouring solids. In rev-vdW-DF2's tests of this slab with Cl, CO and an adatom, a finer k-mesh than the energies' moved an energy of adsorption by up to 0.03 eV (1.9%), a wider cell (where the site was the same) by 0.01 eV (0.7%), and more held layers by 0.05 eV (3.6%), where the percentages are of those energies' mean size. The film is taken to be this form of the crystal, though it may grow in another, or be amorphous.", "method": "Plane-wave PAW DFT in our DFT code. rev-vdW-DF2 made the structures and vibrations, from starts that learned potentials proposed, and r²SCAN+rVV10, optB88-vdW and RPBE are single points on those structures. optB88-vdW is close kin to rev-vdW-DF2, so their agreement shows little, and RPBE has no dispersion, so it binds large fragments too weakly. A star marks what is adsorbed. Each fragment is alone in its cell on a clean face, where a film that grows is crowded and rough. Energies are electronic, with no zero-point energy unless they say so. The slab is Al66Zr18, with its lowest 48 atoms held, in a cell of 1.47 nm² by 25 Å, with a dipole correction. Its k-mesh is 2×2 shifted for structures and 3×3 shifted for energies, which are extrapolated from a Gaussian smearing of 0.2 eV. Each energy had a search for lower electronic states. rev-vdW-DF2's also tested for a magnet, and the other methods have spin only where it found one. Wavenumbers are with the slab held still, so by the reduced mass the stretch of a bond to one of its atoms is too low, by up to about half where that atom is much the lighter. Reactants and products are each at their lowest found, and apart, from runs that aren't among those timed here. Free molecules and solids were relaxed in rev-vdW-DF2 too, in cells and meshes of their own, and each method has one cutoff for them and the slab. Atoms count as bonded within 1.22 times the sum of their covalent radii plus 0.1 Å, and hollows of different stacking aren't told apart.", "search": "The learned potential PET-MAD began 18 scans and 40 guesses with the bonds half made, and refined the lowest, which it also tried at 24 other places. Another learned potential climbed from 32 copies of the lowest tops. DFT tried 2 of the lowest paths, and a lower one may exist. Moves between sites and conformers are taken to be faster than the step. One calculator jumped between all these structures, which is the likely cause of any warning on its trajectory's energy.", "known_errors": ["Against 15 barriers of small molecules on Ru, Rh, Ir and NiAl, derived from measurements (three are those of functionals that match molecular beams, one of them RPBE), the mean absolute error was 0.41 eV (46% of the mean size) in rev-vdW-DF2, 0.50 (55%) in r²SCAN+rVV10, 0.35 (39%) in optB88-vdW and 0.16 (18%) in RPBE. On average rev-vdW-DF2 put the 7 from the gas 0.56 eV (77%) too low, the 5 splittings on the surface 0.29 eV (31%) too low and the 3 recombinations 0.28 eV (22%) too high. In rev-vdW-DF2, 29 differences between them of over 0.2 eV (0.87 on average) were 58% off, and 86% had the right sign. So rev-vdW-DF2 missed our pass mark (0.2 eV and 25%, with differences under 50% off and 85% right in sign). RPBE met it. Trends between faces are barely tested. No measured case had a halogen, a precursor or a large ligand, or was on Mo or a silicide.", "In all 26 whole reactions that were checked against tabulated enthalpies (of metal halides, carbonyls and RuO₄), all four methods put the way from the gaseous precursor to the film too far uphill, by a mean 1.6 to 1.9 eV a molecule (47% to 57% of the mean size). Their spread doesn't show this error, and how it's shared among the steps is unknown.", "A random 162 steps were searched again on PET-MAD alone, about three times as hard and from another seed. In rev-vdW-DF2 its top was over 0.1 eV lower (about 14% of a typical barrier) in 24, and that much higher in 11. Only 10 of the lower ones were converged saddles that lead to the products, and those were at most 0.5 eV lower.", "As a test of the program alone, VASP made r²SCAN+rVV10 single points on the same structures for 1099 steps of smaller fragments without spin. Its barriers differed from our DFT code's by a mean 0.004 eV (0.6% of their mean size), and by at most 0.03."], "outcome": "The top is a saddle that was converged on DFT's forces, with a negative curvature along its mode. DFT relaxations from its two sides gave the structures before and after it. Those could stop at 0.05 eV/Å, so either may be a shelf and no true minimum.", "top_above_the_reactants_eV": {"rev-vdW-DF2": 0.09, "r²SCAN+rVV10": 0.1, "optB88-vdW": 0.09, "RPBE": 0.08, "range": "0.02 eV, of values near zero (0.01 eV without RPBE)"}, "top_above_the_free_molecule_eV": {"rev-vdW-DF2": -2.53, "r²SCAN+rVV10": -2.68, "optB88-vdW": -2.51, "RPBE": -1.64, "range": "1.04 eV, 44% of their mean size (0.17 eV without RPBE)", "signs": "agree"}, "reaction_energy_eV": {"rev-vdW-DF2": 0.02, "r²SCAN+rVV10": 0.05, "optB88-vdW": 0.03, "RPBE": -0.08, "range": "0.13 eV, of values near zero (0.03 eV without RPBE)", "signs": "differ, but only by RPBE's"}, "rates": {"about": "By transition-state theory, at kT/h over the highest in free energy of the top and the two sides, with no tunnelling, diffusion or count of equivalent paths. Where two fragments meet, a constant is per site, and is to be multiplied by both coverages. The adsorbate's atoms vibrate harmonically on a rigid slab, with imaginary modes and those under 50 cm⁻¹ raised to that, which understates the entropy of what is loosely bound.", "°C": [200, 300, 400], "forward": {"rev-vdW-DF2_zero_point_change_to_the_top_eV": -0.01, "rev-vdW-DF2_prefactor_over_the_top_at_300_°C_per_s": "2.2e+12", "log10_rate_constant_per_s": {"rev-vdW-DF2": [11.4, 11.6, 11.7], "r²SCAN+rVV10": [11.3, 11.5, 11.6], "optB88-vdW": [11.4, 11.6, 11.7], "RPBE": [11.5, 11.6, 11.8], "range": [0.2, 0.1, 0.2], "range_without_RPBE": [0.1, 0.1, 0.1]}}, "backward": {"rev-vdW-DF2_zero_point_change_to_the_top_eV": 0.0, "rev-vdW-DF2_prefactor_over_the_top_at_300_°C_per_s": "1.4e+12", "log10_rate_constant_per_s": {"rev-vdW-DF2": [11.4, 11.6, 11.6], "r²SCAN+rVV10": [11.6, 11.7, 11.8], "optB88-vdW": [11.5, 11.6, 11.7], "RPBE": [10.4, 10.7, 10.9], "range": [1.2, 1.0, 0.9], "range_without_RPBE": [0.2, 0.1, 0.2]}}, "from_the_gas": {"about": "Of an ideal gas that is trapped at every collision, and then either leaves or takes this step, on 15 sites a nm².", "collisions_per_site_and_s_at_10_Pa": [4700.0, 4200.0, 3900.0], "log10_chance_per_collision": {"rev-vdW-DF2": [0.0, 0.0, 0.0], "r²SCAN+rVV10": [0.0, 0.0, 0.0], "optB88-vdW": [0.0, 0.0, 0.0], "RPBE": [0.0, 0.0, 0.0], "range": [0.0, 0.0, 0.0], "range_without_RPBE": [0.0, 0.0, 0.0]}}}, "in_rev-vdW-DF2": {"apart": {"AlFI2*": "Al to 3 Al and 1 Zr; F to 1 Al; I to 1 Al (×2)", "AlFI*": "Al to 4 Al and 1 Zr; F to 1 Al", "I*": "I to 2 Al"}, "along_the_path": {"before": {"eV_against_the_top_on_the_structures_mesh": -0.08, "parting_Al1–I4_Å": 2.71, "bonded": "Al to 3 Al and 1 Zr; F to 1 Al; I to 1 Al (×2)"}, "top": {"eV_against_the_top_on_the_structures_mesh": 0.0, "parting_Al1–I4_Å": 2.99, "bonded": "Al to 4 Al and 1 Zr; F to 1 Al; I to 1 Al"}, "after": {"eV_against_the_top_on_the_structures_mesh": -0.11, "parting_Al1–I4_Å": 3.78, "bonded": "Al to 4 Al and 1 Zr; F to 1 Al; I to 2 Al"}}, "at_the_top": {"bonds_to_the_slab_Å": {"Al1–Zr(s)": [2.8], "Al1–Al(s)": [2.81, 2.89, 3.07, 3.16], "F2–Al(s)": [1.9], "I4–Al(s)": [2.73]}, "own_bonds_Å": {"Al1–F2": 1.84, "Al1–I3": 2.55, "Al1–I4": 2.99}, "bader_charge_e": -1.23, "bader_charges_e": {"Al1": 1.13, "F2": -0.98, "I3": -0.7, "I4": -0.68}, "work_function_eV": {"clean": 4.21, "with_it": 4.62}, "d_band_centre_of_the_bonded_atoms_when_clean_eV": 1.24, "largest_move_of_a_slab_atom_Å": 0.16, "wavenumbers_cm-1": "18i 23 38 45 67 101 143 170 187 299 348 474", "structure_Å": "Al1 0.00 0.00 1.29; F2 0.29 -1.79 1.63; I3 1.26 1.26 3.12; I4 -2.69 -0.09 2.58; Zr(s) -0.02 0.34 -1.49; Al(s) -0.50 2.84 -0.01; Al(s) -2.47 0.84 0.03; Al(s) 2.60 -0.17 -0.33; Al(s) 0.55 -2.34 -0.17"}}, "notes": ["No barrier was sought between the gas and its adsorbed state."], "run_times": ["a search for a fragment's poses with the learned potential PET-MAD (88 atoms): 596 s on 16 vCPUs (AMD EPYC).", "a search for a step's saddles with the learned potential PET-MAD (88 atoms): 549 s on 16 vCPUs (AMD EPYC).", "rev-vdW-DF2 search for a saddle and its ends in our DFT code, with the learned potential PET-MAD choosing the steps (88 atoms): 669 s on 16 vCPUs (Intel Xeon).", "rev-vdW-DF2 relaxation of a slab in our DFT code (84 atoms): 34 s on 16 vCPUs (Intel Xeon).", "rev-vdW-DF2 single point on a slab in our DFT code, with a search for lower electronic states, 3 runs (84 to 88 atoms): 63 to 449 s each on 16 vCPUs (AMD EPYC, Intel Xeon).", "r²SCAN+rVV10 single point on a slab in our DFT code, with a search for lower electronic states, 2 runs (84 to 88 atoms): 99 to 153 s each on 16 vCPUs (AMD EPYC).", "optB88-vdW single point on a slab in our DFT code, with a search for lower electronic states, 2 runs (84 to 88 atoms): 30 to 56 s each on 16 vCPUs (AMD EPYC).", "RPBE single point on a slab in our DFT code, with a search for lower electronic states, 2 runs (84 to 88 atoms): 31 to 45 s each on 16 vCPUs (AMD EPYC).", "searches for saddles and their ends with a learned potential, and not DFT (88 atoms): 23 s on one shared H100.", "rev-vdW-DF2 force constants of an adsorbate by finite differences in our DFT code (88 atoms): 257 s on 16 vCPUs (AMD EPYC)."]}